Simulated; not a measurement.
{"series": "Capture at the levels of Al_Hf–C_O in Hf₀.₅Zr₀.₅O₂ in hafnia's polar orthorhombic form, with Hf and Zr in alternate (001) planes", "what_changes": "the charge", "about": "These values are gathered from the members' own records, and the series may have further members that aren't given here. A pair of members is compared in the methods that have both. The methods disagree on it if two put it in opposite orders, each by more than any stated margin, and it's otherwise too close to tell if one is within that margin. Signs are counted likewise. A percentage is null where the mean size is within the margin. Agreement between methods doesn't show that they're right.", "quantities": [{"quantity": "the level above the valence band, in eV", "methods_and_checks": ["DFT, in supercells of 120 to 224 sites, with the screened hybrid HSE06, r²SCAN with 1/ε∞ of exact exchange (DD-r²SCAN), the middle-range hybrid HISS and plain r²SCAN. Each has its own band edges and its own curves, along the line between the two charges' minima. A small v is a vacancy. HSE06's levels passed their lab check, missing 55 measured ones, mostly in Si, Ge and GaN, by 0.13 eV on average (10% of the gap), while HISS's and r²SCAN's failed it. HSE06's differences within a host missed by 0.14 eV, nearly their own mean size, its only three in oxides were about 0.4 eV too shallow, and no gate oxide or silicon nitride was checked."], "members": [{"member": "(+3/+2)", "note": "It lies on site 2 of O's 4 kinds (2 Hf and 1 Zr at a mean 2.11 Å in the crystal). +2 is never the stable charge. Its own record has further notes. In Al_Hf–C_O(+3), Al has left its site. In Al_Hf–C_O(+3), C has left its site. In Al_Hf–C_O(+2), C has left its site.", "HSE06": 3.45, "DD-r²SCAN": 3.7, "HISS": 3.98, "r²SCAN": 2.54}, {"member": "(-2/-3)", "note": "It lies on site 4 of O's 4 kinds (2 Hf and 2 Zr at a mean 2.19 Å in the crystal). -2 is never the stable charge. Its own record has further notes.", "HSE06": 3.43, "DD-r²SCAN": 3.91, "HISS": 4.19, "r²SCAN": 2.71}], "agreement": {"margin": 0.03, "all methods": {"on_each_member's_sign": {"disagree": 0}, "on_each_pair's_order": {"agree": 0, "disagree": 0, "too_close_to_tell": 1}}, "DD-r²SCAN against HSE06": {"on_each_member's_sign": {"disagree": 0}, "on_each_pair's_order": {"agree": 0, "disagree": 0, "too_close_to_tell": 1}, "mean_difference": 0.365, "mean_absolute_difference_as_percent_of_the_mean_size": 10.6, "mean_absolute_difference_in_changes_between_members_as_percent_of_their_mean_size": null}, "HISS against HSE06": {"on_each_member's_sign": {"disagree": 0}, "on_each_pair's_order": {"agree": 0, "disagree": 0, "too_close_to_tell": 1}, "mean_difference": 0.645, "mean_absolute_difference_as_percent_of_the_mean_size": 18.7, "mean_absolute_difference_in_changes_between_members_as_percent_of_their_mean_size": null}, "r²SCAN against HSE06": {"on_each_member's_sign": {"disagree": 0}, "on_each_pair's_order": {"agree": 0, "disagree": 0, "too_close_to_tell": 1}, "mean_difference": -0.815, "mean_absolute_difference_as_percent_of_the_mean_size": 23.7, "mean_absolute_difference_in_changes_between_members_as_percent_of_their_mean_size": null}}}, {"quantity": "the mean of the two charges' relaxation energies, in eV", "methods_and_checks": ["DFT, in supercells of 120 to 224 sites, with the screened hybrid HSE06, r²SCAN with 1/ε∞ of exact exchange (DD-r²SCAN), the middle-range hybrid HISS and plain r²SCAN. Each has its own band edges and its own curves, along the line between the two charges' minima. A small v is a vacancy. These missed their lab check: 20 in HSE06, mostly in GaN, were too large by 0.17 eV on average (53% of their mean), as an offset and not a factor, though changes within a host were good to 28%."], "members": [{"member": "(+3/+2)", "note": "It lies on site 2 of O's 4 kinds (2 Hf and 1 Zr at a mean 2.11 Å in the crystal). +2 is never the stable charge. Its own record has further notes. In Al_Hf–C_O(+3), Al has left its site. In Al_Hf–C_O(+3), C has left its site. In Al_Hf–C_O(+2), C has left its site.", "HSE06": 1.5, "DD-r²SCAN": 1.58, "HISS": 1.66, "r²SCAN": 1.4}, {"member": "(-2/-3)", "note": "It lies on site 4 of O's 4 kinds (2 Hf and 2 Zr at a mean 2.19 Å in the crystal). -2 is never the stable charge. Its own record has further notes.", "HSE06": 1.05, "DD-r²SCAN": 1.07, "HISS": 1.12, "r²SCAN": 0.97}], "agreement": {"margin": 0.03, "all methods": {"on_each_member's_sign": {"disagree": 0}, "on_each_pair's_order": {"agree": 1, "disagree": 0}}, "DD-r²SCAN against HSE06": {"on_each_member's_sign": {"disagree": 0}, "on_each_pair's_order": {"agree": 1, "disagree": 0}, "mean_difference": 0.05, "mean_absolute_difference_as_percent_of_the_mean_size": 3.9, "mean_absolute_difference_in_changes_between_members_as_percent_of_their_mean_size": 13.3}, "HISS against HSE06": {"on_each_member's_sign": {"disagree": 0}, "on_each_pair's_order": {"agree": 1, "disagree": 0}, "mean_difference": 0.115, "mean_absolute_difference_as_percent_of_the_mean_size": 9.0, "mean_absolute_difference_in_changes_between_members_as_percent_of_their_mean_size": 20.0}, "r²SCAN against HSE06": {"on_each_member's_sign": {"disagree": 0}, "on_each_pair's_order": {"agree": 1, "disagree": 0}, "mean_difference": -0.09, "mean_absolute_difference_as_percent_of_the_mean_size": 7.1, "mean_absolute_difference_in_changes_between_members_as_percent_of_their_mean_size": 4.4}}}, {"quantity": "the classical barrier to capturing an electron, in eV, where the level is in the gap and the curves give one under 2.5", "methods_and_checks": ["DFT, in supercells of 120 to 224 sites, with the screened hybrid HSE06, r²SCAN with 1/ε∞ of exact exchange (DD-r²SCAN), the middle-range hybrid HISS and plain r²SCAN. Each has its own band edges and its own curves, along the line between the two charges' minima. A small v is a vacancy. These missed their lab check: half of 16 in HSE06 were 0.12 to 2.3 eV where the measured activation energy is under 0.09, so a high one doesn't show that the real capture is slow."], "members": [{"member": "(+3/+2)", "note": "It lies on site 2 of O's 4 kinds (2 Hf and 1 Zr at a mean 2.11 Å in the crystal). +2 is never the stable charge. Its own record has further notes. In Al_Hf–C_O(+3), Al has left its site. In Al_Hf–C_O(+3), C has left its site. In Al_Hf–C_O(+2), C has left its site. DD-r²SCAN's, HISS's and r²SCAN's rest on an extended curve."}, {"member": "(-2/-3)", "note": "It lies on site 4 of O's 4 kinds (2 Hf and 2 Zr at a mean 2.19 Å in the crystal). -2 is never the stable charge. Its own record has further notes."}]}, {"quantity": "the classical barrier to capturing a hole, in eV, where the level is in the gap and the curves give one under 2.5", "methods_and_checks": ["DFT, in supercells of 120 to 224 sites, with the screened hybrid HSE06, r²SCAN with 1/ε∞ of exact exchange (DD-r²SCAN), the middle-range hybrid HISS and plain r²SCAN. Each has its own band edges and its own curves, along the line between the two charges' minima. A small v is a vacancy. These missed their lab check: half of 16 in HSE06 were 0.12 to 2.3 eV where the measured activation energy is under 0.09, so a high one doesn't show that the real capture is slow."], "members": [{"member": "(+3/+2)", "note": "It lies on site 2 of O's 4 kinds (2 Hf and 1 Zr at a mean 2.11 Å in the crystal). +2 is never the stable charge. Its own record has further notes. In Al_Hf–C_O(+3), Al has left its site. In Al_Hf–C_O(+3), C has left its site. In Al_Hf–C_O(+2), C has left its site."}, {"member": "(-2/-3)", "note": "It lies on site 4 of O's 4 kinds (2 Hf and 2 Zr at a mean 2.19 Å in the crystal). -2 is never the stable charge. Its own record has further notes. HSE06's, DD-r²SCAN's, HISS's and r²SCAN's rest on an extended curve."}]}]}